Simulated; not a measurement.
{"formula": "Np2PuScP4", "space_group": "P2/m", "property": "electric field gradients and quadrupole couplings", "method": {"name": "r²SCAN", "program": "dft", "known_error": "In our tests on 74 crystals, none a known magnet or with a U, 83 quadrupole couplings lay typically 10% from the measured ones, but small ones can be far off, and in four salts with nearly degenerate d orbitals Fe's Mössbauer splittings were mostly 1.6 to 3 times too large."}, "notes": ["Spin–orbit coupling is left out, which can move the gradients at and beside Np and Pu. In our tests it moved some heavy elements' by next to nothing, and Bi's in Bi₂Se₃ by over half.", "The gradients are those of the magnetic state, whose order, uneven filling of the orbitals or slight distortion can give a site a gradient or an asymmetry that the structure's symmetry forbids.", "The remaining notes are on the crystal's structure and ground state.", "A partly filled 5f shell has several states in r²SCAN, and a calculation can end in one that is up to 0.1 eV per atom above the lowest, with another gap and another ranking of the magnetic orders. In our tests, r²SCAN's volumes for metals with moments on uranium, plutonium or americium ran from 6% too small to 15% too large.", "The ground state's moments on neptunium and plutonium are the spins alone, without the orbital moments that spin–orbit coupling brings. The real moments on neptunium and plutonium, and their order, may be quite different, and in many such metals they vanish.", "DFT can miss strong correlation in the 5f bands of neptunium and plutonium, so the real states at the Fermi level may be quite different.", "r²SCAN can give a metal moments that are too large, or that the real one lacks, and can choose the wrong order."], "caution": "Some of these results are doubtful; see the notes after them.", "values": {"sites": null}, "structure": {"cell": {"a": 6.917, "b": 3.976, "c": 6.959, "beta": 109.31}, "sites": [["Np", "1a", 0, 0, 0], ["Np", "1e", 0.5, 0.5, 0], ["Pu", "1f", 0, 0.5, 0.5], ["Sc", "1g", 0.5, 0, 0.5], ["P", "2m", 0.2549, 0, 0.7442], ["P", "2n", 0.2617, 0.5, 0.2617]], "relaxed_in": "r²SCAN", "starting_structure": "a calculated one from the Alexandria database"}, "ground_state": {"method": "r²SCAN", "program": "dft", "energy_above_hull_meV_per_atom": 0, "magnetic_order": "ferrimagnetic", "kind_of_order_is_decided_in_this_method": false}, "notes_on_the_results": {"notes": ["The gradients are for atoms at rest. Vzz is the tensor's principal value of largest size, in 10²¹ V/m², and η its asymmetry. C_Q is the size of eQVzz/h, for ⁴⁵Sc, which has spin 7/2 and Q = −220 mb (Stone, IAEA, INDC(NDS)-0833, 2021). A site's number counts its element's sites in the structure's order. None is given as a value, since a gradient at Sc didn't settle.", "The gradient at Sc didn't settle, since its Vzz of about +0.27 changes by 0.12 on a coarser mesh of k-points.", "Vzz at other sites: Np1 +4.77, Np2 +6.58, Pu +26.3, P1 +1.71, P2 −1.24. Vzz at Np and Pu is unsure, since the f shell may be partly filled, and this calculation can't be relied on for which of its orbitals are filled.", "At another element's site that isn't called unsure, a coarser mesh of k-points may change the gradient by up to a quarter, or by 0.04 × 10²¹ V/m² where it is small.", "The remaining notes are on the crystal's structure and ground state.", "The magnetic order is undecided, since the lowest states are too close to rank with confidence.", "Spin–orbit coupling takes the ground state's density of states at the Fermi level from 0.42 to 0.63 per eV per atom. So large a change may come from a sharp peak, and is then unreliable."]}, "run_times": {"this_property": ["r²SCAN single point with electric field gradients, with its SCF unconverged, 3 runs (8 atoms, spin-polarised): from 5.3 min (1,008 k-points) to 24 min (2,200 k-points) on 16 vCPUs, summing to 41 min.", "r²SCAN single point with electric field gradients (8 atoms, 2,200 k-points, spin-polarised): 17 min on 32 vCPUs (AMD EPYC).", "r²SCAN single point with electric field gradients (8 atoms, 1,008 k-points, spin-polarised): 10 min on 16 vCPUs (AMD EPYC).", "Together these used 23 vCPU-hours."]}}